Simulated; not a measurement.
{"formula": "Mg2Ni2Al3", "space_group": "C2/m", "property": "plasma frequency and Fermi velocity", "method": {"name": "r²SCAN", "program": "The DFT code and BoltzTraP2 26.3.1", "known_error": "In our tests on 28 metals, its plasma frequencies missed the measured ones by 13% in the median and were mostly too high, most of all in the magnets Fe and FeSn, at 1.7 and 2.6 times the measured."}, "notes": ["BoltzTraP2 interpolated the bands from 1411 irreducible k-points. The sums over the Fermi surface are at 300 K, without spin–orbit coupling. The plasma frequency is Drude's, unscreened. All electrons are taken to have one mean free path λ, which isn't calculated. Correlations that make electrons heavier are left out."], "structure": {"cell": {"a": 9.216, "b": 3.909, "c": 6.552, "beta": 113.85}, "sites": [["Mg", "4i", 0.3495, 0, 0.2074], ["Ni", "4i", 0.3725, 0, 0.7992], ["Al", "2a", 0, 0, 0], ["Al", "4i", 0.1398, 0, 0.4463]], "relaxed_in": "r²SCAN", "starting_structure": "a calculated one from the Alexandria database"}, "values": {"plasma_frequency_eV": 5.12, "rms_fermi_velocity_1e5_m_per_s": 7.26, "resistivity_times_mean_free_path_1e-16_ohm_m2": 15.0, "lowest_plasma_frequency_eV": 3.68, "highest_plasma_frequency_eV": 6.54, "resistivity_times_mean_free_path_along_best_axis_1e-16_ohm_m2": 9.91, "resistivity_times_mean_free_path_along_worst_axis_1e-16_ohm_m2": 24.1}, "ground_state": {"method": "r²SCAN", "program": "dft", "energy_above_hull_meV_per_atom": 67, "magnetic_order": "none"}, "notes_on_the_results": {"notes": ["The plasma frequency is 6.54 eV along b, 4.71 normal to the ab plane and 3.68 along a, with a root mean square of 5.12. On their own k-mesh, these sums have 0.29 states per eV and atom at the Fermi level.", "The resistivity times λ is 9.91 × 10⁻¹⁶ Ω m² along b, 17.3 at 6° from the normal to the ab plane and 24.1 at 6° from a, with a harmonic mean of 15.0."]}, "run_times": {"this_property": ["r²SCAN single point with band energies, 5 runs (7 atoms, 400 k-points): from 7 s (bands at 199 k-points) to 11 s (bands at 1,411 k-points) on 16 vCPUs (AMD EPYC), summing to 44 s.", "BoltzTraP2, band interpolation and Boltzmann transport, 3 runs (7 atoms, 4 bands): from 9 s (199 irreducible k-points) to 14 s (1,411 irreducible k-points) on 4 vCPUs (AMD EPYC), summing to 32 s.", "Together these used 14 vCPU-minutes."]}}